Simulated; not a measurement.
{"formula": "Ca2V2O7(O2)", "space_group": "C2/c", "property": "refractive index and optical absorption", "method": {"name": "r²SCAN by independent particles, moved to HSE06's gap, without excitons, local fields, phonons or spin–orbit coupling", "program": "dft", "known_error": "We have no test on magnets, and in our tests on 54 other crystals with direct gaps over 1.2 eV, it missed the refractive index measured below the gap by 3% on average."}, "notes": ["In a magnet one shift for all transitions is crude, and those within an ion's own shell, which colour many such crystals, are missing.", "The onsets share the error of HSE06's gap. We have no test on such magnets, and in our tests on 44 magnetic insulators of 3d metals HSE06 missed the measured gap by 0.7 eV on average.", "Coordinates of k are in the reciprocal axes of the conventional cell.", "The remaining notes are on the crystal's structure and ground state.", "Where the moments lie on non-metals, the gap in r²SCAN can be far narrower than a hybrid functional's.", "r²SCAN can choose the wrong magnetic order, or give one to a crystal that really has none."], "caution": "The crystal's structure or ground state is in some doubt; see the notes after the results.", "values": {"refractive_index_at_long_wavelengths": 1.81, "electronic_permittivity": 3.29, "refractive_index_at_589_nm": 1.85, "refractive_index_at_589_nm_by_polarisation": {"along b": 1.81, "at 11° from a": 1.85, "at 36° from c": 1.9}, "birefringence_at_long_wavelengths": 0.084, "birefringence_at_589_nm": 0.09, "abbe_number": 29, "onset_of_direct_absorption_at_1_per_μm_eV": 4.29, "onset_above_band_gap_eV": 0.19, "onset_of_direct_absorption_at_10_per_μm_eV": 5.51, "direct_absorption_at_589_nm_per_μm": 0, "efficiency_of_an_ideal_solar_cell_0.5_μm_thick_by_direct_absorption_percent": 0.0}, "structure": {"cell": {"a": 15.507, "b": 6.539, "c": 8.465, "beta": 114.43}, "sites": [["Ca", "8f", 0.2262, 0.0899, 0.298], ["V", "8f", 0.1206, 0.3845, 0.8524], ["O", "4e", 0, 0.5373, 0.25], ["O", "8f", 0.0368, 0.0988, 0.314], ["O", "8f", 0.1459, 0.2813, 0.0459], ["O", "8f", 0.1484, 0.2214, 0.7256], ["O", "8f", 0.2002, 0.4194, 0.3922]], "relaxed_in": "r²SCAN", "starting_structure": "a calculated one from the Alexandria database"}, "ground_state": {"method": "r²SCAN", "program": "dft", "energy_above_hull_meV_per_atom": 33, "magnetic_order": "antiferromagnetic", "kind_of_order_is_decided_in_this_method": false}, "notes_on_the_results": {"notes": ["Every transition is moved up by 1.49 eV, which makes the least direct gap 4.12 eV, as in HSE06. The band gap in HSE06 is 4.10 eV, and without phonons nothing is absorbed between the two.", "The transition across r²SCAN's least direct gap, at the zone-boundary point k = (1, 0, 0), is forbidden or nearly so: its Kane energy 2|p|²/m is under 0.01 eV. The first transition at that point whose mean Kane energy is 1 eV or more lies 1.80 eV higher.", "Some polarisation reaches 1 per μm at 4.18 eV, and at 4.49 eV all of them do, a spread of 0.32 eV. The first polarisation lies along b and the last at 14° from c, 90° apart. In between, the strongest absorption falls back to 1.6 per μm, at 4.28 eV.", "Up to 11 eV, the mean ε₂, smoothed, has peaks of 0.26 at 4.6 eV, 4.2 at 6.0 eV and 5.8 at 9.3 eV.", "The remaining notes are on the crystal's structure and ground state.", "The magnetic order is undecided, since the lowest states are too close to rank with confidence.", "The gap depends on the order: in r²SCAN and on the same k-points, another state, with a net moment of 2.0 μB per formula unit, has a gap that is 0.05 eV narrower."]}, "run_times": {"this_property": ["HSE06 single point with band energies (26 atoms, 30 k-points, bands at 2 k-points, spin-polarised): 2.2 min on 16 vCPUs (AMD EPYC).", "r²SCAN single point with independent-particle optics, 2 runs (26 atoms, 120 k-points, spin-polarised): 93 s (1 k-point for the optics, 82 empty bands) and 24 min (122 empty bands) on 16 vCPUs (AMD EPYC).", "Together these used 7.4 vCPU-hours."]}}